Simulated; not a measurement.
{"formula": "Sr2PtCu3Sb4", "space_group": "P-4m2", "property": "Bader charges", "method": {"name": "r²SCAN, with Bader's analysis of the density", "program": "our DFT code", "known_error": "In our tests on over 100 crystals, our DFT code's and VASP's mean charges of an element differed by 0.01 e in the median, and by about 0.3 e at most, in perchlorates, where our DFT code's match a calculation with all the electrons."}, "notes": ["Sites are numbered by element in the order of the structure's list, and are given only where an element's atoms differ by 0.05 e or more.", "A Bader charge is not an oxidation state: in a salt it's usually smaller, and in an alloy it also counts how the atoms share the space.", "Our own script averages the atoms' charges, and gives any maximum of the density on a bond between two like atoms of a non-metal or metalloid to those atoms.", "Electrons between the atoms, as in an electride, count as an atom's unless the density has a maximum there.", "The values leave out spin–orbit coupling."], "values": {"mean_charges_e": {"Sr": 1.43, "Pt": -1.04, "Cu": -0.14, "Sb": -0.35}, "charges_of_unlike_sites_e": {"Cu1": -0.01, "Cu2": -0.2, "Sb1": -0.38, "Sb2": -0.38, "Sb3": -0.31}, "mean_basin_volumes_Å3": {"Sr": 19.4, "Pt": 25.4, "Cu": 16.6, "Sb": 28.1}}, "structure": {"cell": {"a": 4.63, "c": 10.571}, "sites": [["Sr", "2g", 0, 0.5, 0.2386], ["Pt", "1a", 0, 0, 0], ["Cu", "1b", 0.5, 0.5, 0], ["Cu", "2g", 0, 0.5, 0.6283], ["Sb", "1c", 0.5, 0.5, 0.5], ["Sb", "1d", 0, 0, 0.5], ["Sb", "2g", 0, 0.5, 0.8712]], "relaxed_in": "r²SCAN", "starting_structure": "a calculated one from the Alexandria database"}, "ground_state": {"method": "r²SCAN", "program": "our DFT code", "energy_above_hull_meV_per_atom": 99, "magnetic_order": "none"}, "run_times": {"this_property": ["Our DFT code, r²SCAN single point with Bader charges (10 atoms, 384 k-points): 82 s on 4 vCPUs (Intel Xeon)."]}}